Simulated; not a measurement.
{"formula": "CuIr2O6", "space_group": "P321", "property": "magnetic moments under pressure", "method": {"name": "r²SCAN, from cells of slightly less and more volume with the shape and atoms relaxed, at 0 K", "program": "dft", "known_error": "In our tests of r²SCAN on three strongly magnetic metals, the net moment's fall with pressure was within 12% of the measured one in two of them, but three times too small in YFe₂, and in 29 crystals whose d ln m/d ln V was 1 or more, another meta-GGA found no magnetic order in half, and typically differed by a factor of two in the rest."}, "notes": ["The values leave out spin–orbit coupling.", "The remaining notes are on the crystal's structure and ground state.", "r²SCAN binds monovalent Cu in oxides too weakly against divalent Cu and the metal, by about 0.1 eV for each Cu atom in our test against measurement. So it makes Cu₂O unstable against CuO and Cu, though the real one is stable.", "Without a U, r²SCAN can turn an insulating oxide or halide with moments into a metal.", "The magnetic orders were compared without spin–orbit coupling, which is strong on Ir, and can change which is lowest.", "r²SCAN can give a metal moments that are too large, or that the real one lacks, and can choose the wrong order."], "caution": "The crystal's structure or ground state is in some doubt; see the notes after the results.", "structure": {"cell": {"a": 8.588, "c": 4.263}, "sites": [["Cu", "1a", 0, 0, 0], ["Cu", "2d", "1/3", "2/3", 0.4965], ["Ir", "3e", 0.3467, 0, 0], ["Ir", "3f", 0.6804, 0, 0.5], ["O", "6g", 0.1046, 0.2227, 0.2403], ["O", "6g", 0.1108, 0.5699, 0.2504], ["O", "6g", 0.2149, 0.4432, 0.7401]], "relaxed_in": "r²SCAN", "starting_structure": "a calculated one from the Alexandria database"}, "values": {"log_moment_slope_with_log_volume": 1.42, "hydrostatic_bulk_modulus_GPa": 247}, "ground_state": {"method": "r²SCAN", "program": "dft", "energy_above_hull_meV_per_atom": 66, "magnetic_order": "ferrimagnetic"}, "notes_on_the_results": {"notes": ["With 2% less and more volume (steps of 0.02 in ln V), and the shape and atoms relaxed, in the same magnetic order, the pressure changes by +5.16 and −4.72 GPa, which is a bulk modulus of 247 GPa. Each 1% of volume changes a by 0.24% and c by 0.52%.", "The integral of the spin density's size, which is 0.33 μB per atom, changes by −2.39% when squeezed and by +3.27% when stretched, so d ln m/d ln V is 1.42. The net moment changes by −0.069 and +0.097 μB per formula unit.", "The remaining notes are on the crystal's structure and ground state.", "The crystal lies 66 meV per atom above another structure of this formula, one built by analogy with a form of CuSb₂O₆, in space group P4_2/mnm.", "In its magnetic order, a distortion shifts atoms by up to 0.01 Å, which is averaged out in the structure that is given."]}, "run_times": {"this_property": ["r²SCAN relaxation in a fixed cell, 5 runs (27 atoms, 360 k-points, spin-polarised): from 2.0 min (2 steps) to 4.6 min (4 steps) on 16 vCPUs (Intel Xeon), summing to 17 min."]}}